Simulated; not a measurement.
{"formula": "Cu2InAlSe4", "space_group": "I-42m", "property": "Seebeck coefficient against doping and temperature", "of": {"carriers": "holes"}, "method": {"name": "Boltzmann equation at a constant relaxation time, on HSE06's bands with spin–orbit coupling, as our own script fitted them to its levels and r²SCAN's", "program": "The DFT code and BoltzTraP2 26.3.1", "known_error": "In our tests on 16 doped crystals with gaps under 1 eV in r²SCAN, it missed 66 measured coefficients by 20 μV/K in the median, and nine in ten by under 70."}, "notes": ["BoltzTraP2 interpolated the bands from 146 k-points that symmetry leaves distinct, and misses further points near the edges by about 1 meV.", "Each mass is that of one parabolic band with as many holes and the same conductivity or Seebeck coefficient.", "The values without an axis are for grains of all orientations side by side.", "While one sign of carrier conducts, the coefficient depends on how the relaxation time changes with energy, and not on its length. The second set of values has scattering in proportion to the density of states, which in doped crystals missed measurements by more, nearly always falling short, and sometimes had the wrong sign.", "Doping only moves the Fermi level in the static crystal's bands, which is crude at 10²¹ per cm³. Phonon drag and polarons are left out, and whether the crystal can be so doped or so heated isn't calculated.", "The remaining notes are on the crystal's structure and ground state.", "r²SCAN puts Cu's and Ag's filled d levels too high, so such a compound's gap is typically 0.6 to 1.1 eV too narrow, and can close."], "caution": "Some of these results are doubtful; see the notes after them.", "values": {"net_doping_per_cm3": [1e+18, 1e+19, 1e+20, 1e+21], "seebeck_coefficient_microvolt_per_K": {"300 K": [511, 320, 155, 61], "600 K": [639, 442, 255, 114], "900 K": [708, 515, 322, 157]}, "seebeck_coefficient_with_scattering_by_density_of_states_microvolt_per_K": {"300 K": [393, 211, 88, 26], "600 K": [533, 338, 164, 50], "900 K": [472, 410, 224, 77]}, "seebeck_coefficient_by_axis_microvolt_per_K": {"a": {"300 K": [508, 318, 154, 62], "600 K": [638, 441, 255, 118], "900 K": [711, 518, 326, 162]}, "c": {"300 K": [520, 327, 157, 59], "600 K": [641, 444, 255, 106], "900 K": [701, 509, 314, 142]}}, "conductivity_over_relaxation_time_1e18_per_ohm_m_s": {"300 K": [0.037, 0.37, 3.6, 32], "600 K": [0.035, 0.35, 3.4, 32], "900 K": [0.033, 0.32, 3.2, 30]}, "conductivity_over_relaxation_time_by_axis_1e18_per_ohm_m_s": {"a": {"300 K": [0.04, 0.39, 3.8, 34], "600 K": [0.037, 0.37, 3.6, 33], "900 K": [0.035, 0.34, 3.4, 32]}, "c": {"300 K": [0.031, 0.31, 3.1, 30], "600 K": [0.031, 0.31, 3.0, 28], "900 K": [0.028, 0.28, 2.8, 25]}}, "undoped_seebeck_coefficient_microvolt_per_K": {"600 K": -654, "900 K": -411}, "undoped_seebeck_coefficient_with_scattering_by_density_of_states_microvolt_per_K": {"600 K": -956, "900 K": -631}, "undoped_seebeck_coefficient_by_axis_microvolt_per_K": {"a": {"600 K": -650, "900 K": -409}, "c": {"600 K": -664, "900 K": -416}}, "undoped_conductivity_over_relaxation_time_1e18_per_ohm_m_s": {"600 K": 5.9e-05, "900 K": 0.0048}, "undoped_conductivity_over_relaxation_time_by_axis_1e18_per_ohm_m_s": {"a": {"600 K": 6.2e-05, "900 K": 0.005}, "c": {"600 K": 5.4e-05, "900 K": 0.0043}}, "undoped_carriers_of_each_sign_per_cm3": {"600 K": 290000000000000.0, "900 K": 2.5e+16}, "fermi_level_below_the_valence_band_top_eV": {"300 K": [-0.07, -0.01, 0.07, 0.24], "600 K": [-0.23, -0.11, 0.03, 0.23], "900 K": [-0.41, -0.23, -0.04, 0.19]}, "conductivity_mass_in_electron_masses": {"300 K": [0.76, 0.77, 0.79, 0.87], "600 K": [0.81, 0.82, 0.83, 0.89], "900 K": [0.87, 0.87, 0.88, 0.94]}, "seebeck_mass_in_electron_masses": {"300 K": [1.1, 1.2, 1.4, 2.1], "600 K": [1.5, 1.6, 1.6, 2.1], "900 K": [1.8, 1.8, 1.9, 2.2]}, "highest_power_factor_over_relaxation_time_1e10_W_per_m_K2_s": {"300 K": 12, "600 K": 41, "900 K": 73}, "doping_at_that_power_factor_per_cm3": {"300 K": 1e+21, "600 K": 1e+21, "900 K": 1e+21}, "seebeck_coefficient_at_that_power_factor_microvolt_per_K": {"300 K": 61, "600 K": 114, "900 K": 157}, "with_a_coefficient_of_at_least_100_microvolt_per_K": {"highest_power_factor_over_relaxation_time_1e10_W_per_m_K2_s": {"300 K": 9.8}, "doping_at_that_power_factor_per_cm3": {"300 K": 3e+20}, "seebeck_coefficient_at_that_power_factor_microvolt_per_K": {"300 K": 100}}, "gap_of_these_bands_eV": 1.14}, "structure": {"cell": {"a": 5.694, "c": 11.354}, "sites": [["Cu", "4d", 0, 0.5, 0.25], ["In", "2a", 0, 0, 0], ["Al", "2b", 0, 0, 0.5], ["Se", "8i", 0.2341, 0.2341, 0.3673]], "relaxed_in": "r²SCAN", "starting_structure": "a calculated one from the Alexandria database"}, "ground_state": {"method": "r²SCAN", "program": "dft", "energy_above_hull_meV_per_atom": 5, "magnetic_order": "none"}, "notes_on_the_results": {"notes": ["The bands are r²SCAN's, corrected by a fit to HSE06's own levels at 42 k-points. Near the edges the fit misses a point that is left out of it by about 6 meV, on average.", "The bands have a gap of 1.14 eV, against a gap of 0.40 eV in r²SCAN with spin–orbit coupling.", "Within 0.3 eV of their top, the valence bands have maxima at Γ (one valley), at Γ (one valley, 0.04 eV lower) and at Γ (one valley, 0.23 eV lower).", "At 900 K and light doping, the undoped crystal's own electrons and holes shrink the second set's values, which then hang on the gap.", "The undoped values hang on the gap, and the coefficient above all on the assumption that electrons and holes have the same relaxation time. At 600 and 900 K they hold only for a perfect crystal, since a real one's defects can outnumber so few carriers. At 600 K the coefficient can be tens of μV/K off, since the sums count no state over 18 kT from the Fermi level. At 300 K the gap is too wide for the sums to give them.", "The highest power factor is sought among the dopings of 10¹⁷ to 10²¹ per cm³ that give the coefficient the carriers' own sign, and leave the Fermi level within 0.5 eV of the gap. At 300, 600 and 900 K it is still rising at one of those limits. At 300 K its coefficient is under 100 μV/K in size, so the carriers' own conduction of heat would leave a poor thermoelectric."]}, "run_times": {"this_property": ["r²SCAN+SOC single point with band energies, 4 runs (8 atoms, 5×5×5 k-mesh): from 14 s (bands at 27 k-points) to 27 s (bands at 86 k-points) on 16 vCPUs (AMD EPYC), summing to 78 s.", "r²SCAN+SOC single point with band energies, 3 runs (8 atoms, 5×5×5 k-mesh): from 27 s to 32 s (both of those: bands at 5 k-points) on 4 vCPUs (AMD EPYC), summing to 88 s.", "Gaussian-process model of a hybrid's correction to the bands, 3 runs: 1 to 2 s each on 4 vCPUs (AMD EPYC), summing to 4 s.", "HSE06+SOC single point with band energies, 2 runs (8 atoms, 16 k-points, light settings): 1.9 min (bands at 21 k-points) and 2.0 min (bands at 16 k-points) on 16 vCPUs (AMD EPYC).", "BoltzTraP2, band interpolation and Boltzmann transport (8 atoms, 10 bands, 146 irreducible k-points): 11 s on 4 vCPUs (AMD EPYC).", "BoltzTraP2, band interpolation and search for valleys (8 atoms, 10 bands, 146 irreducible k-points): 10 s on 4 vCPUs (AMD EPYC).", "Together these used 91 vCPU-minutes."]}}